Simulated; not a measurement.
{"series": "Films of ScRuSi (space group Pnma) with diffuse faces", "what_changes": "the face and the current's direction", "about": "These values are gathered from the members' own records, and the series may have further members that aren't given here. A pair of members is compared in the methods that have both. The methods disagree on it if two put it in opposite orders, each by more than any stated margin, and it's otherwise too close to tell if one is within that margin. Signs are counted likewise. A percentage is null where the mean size is within the margin. Agreement between methods doesn't show that they're right.", "quantities": [{"quantity": "the resistivity at 10 nm and 295 K, in µΩ cm", "methods_and_checks": ["Plane-wave PAW DFT, on perfect crystals, each at its functional's own 0 K lattice. Each film or square line is a flawless single crystal at 295 K, with the bulk's bands, and with walls that are assumed to scatter every electron diffusely. Grain boundaries, liners, surface states and confinement are left out, so the narrowest widths only show that model's limit. It's solved in the relaxation-time approximation, in which each state takes the transport time of the nearest patch of the Fermi surface in the bulk's full Boltzmann solution for scattering by phonons. A mean is over 192 evenly spread orientations, as for long grains in series. This model passed its lab check on elemental metals' films. With diffuse faces the main method differed from 16 measured rises in resistivity of thin single-crystal films, of 6 elemental metals and nearly all from one laboratory, by 39% on average (12 too low), where our limit for passing is 50%, and gave about half of the one magnet's. It differed from 12 less certain values by a factor of 1.5 on average. An earlier study of this model missed a stricter limit on more films. Lines are unchecked. No compound has a firm check. The indices count a conventional cell whose a, b and c are 6.65, 4.16 and 6.92 Å."], "members": [{"member": "(001), with the current along [010]", "r²SCAN": 48.1, "PBEsol": 46.6, "RPBE": 50.2, "r²SCAN with spin–orbit coupling": 49.4}, {"member": "(001), with the current at right angles to [010]", "r²SCAN": 142.0, "PBEsol": 125.0, "RPBE": 145.0, "r²SCAN with spin–orbit coupling": 151.0}, {"member": "(100), with the current along [010]", "r²SCAN": 47.9, "PBEsol": 46.4, "RPBE": 50.1, "r²SCAN with spin–orbit coupling": 49.3}, {"member": "(100), with the current at right angles to [010]", "r²SCAN": 72.4, "PBEsol": 70.7, "RPBE": 79.8, "r²SCAN with spin–orbit coupling": 78.1}, {"member": "(010), with the current along [100]", "r²SCAN": 148.0, "PBEsol": 130.0, "RPBE": 151.0, "r²SCAN with spin–orbit coupling": 158.0}, {"member": "(010), with the current at right angles to [100]", "r²SCAN": 75.0, "PBEsol": 73.6, "RPBE": 82.9, "r²SCAN with spin–orbit coupling": 81.2}, {"member": "(110), with the current along [001]", "r²SCAN": 74.3, "PBEsol": 72.9, "RPBE": 82.1, "r²SCAN with spin–orbit coupling": 80.4}, {"member": "(110), with the current at right angles to [001]", "r²SCAN": 119.0, "PBEsol": 106.0, "RPBE": 123.0, "r²SCAN with spin–orbit coupling": 127.0}, {"member": "(101), with the current along [010]", "r²SCAN": 48.1, "PBEsol": 46.6, "RPBE": 50.2, "r²SCAN with spin–orbit coupling": 49.4}, {"member": "(101), with the current at right angles to [010]", "r²SCAN": 108.0, "PBEsol": 99.0, "RPBE": 114.0, "r²SCAN with spin–orbit coupling": 116.0}, {"member": "(011), with the current along [100]", "r²SCAN": 147.0, "PBEsol": 129.0, "RPBE": 150.0, "r²SCAN with spin–orbit coupling": 157.0}, {"member": "(011), with the current at right angles to [100]", "r²SCAN": 69.1, "PBEsol": 67.4, "RPBE": 75.3, "r²SCAN with spin–orbit coupling": 74.1}, {"member": "(111), with the current along [1-10]", "r²SCAN": 119.0, "PBEsol": 106.0, "RPBE": 122.0, "r²SCAN with spin–orbit coupling": 127.0}, {"member": "(111), with the current at right angles to [1-10]", "r²SCAN": 75.7, "PBEsol": 73.1, "RPBE": 82.2, "r²SCAN with spin–orbit coupling": 81.5}], "agreement": {"margin": 0.9, "all methods": {"on_each_member's_sign": {"agree": 14, "disagree": 0}, "on_each_pair's_order": {"agree": 84, "disagree": 0, "too_close_to_tell": 7}}, "PBEsol against r²SCAN": {"on_each_member's_sign": {"agree": 14, "disagree": 0}, "on_each_pair's_order": {"agree": 84, "disagree": 0, "too_close_to_tell": 7}, "mean_difference": -7.24, "mean_absolute_difference_as_percent_of_the_mean_size": 7.8, "mean_absolute_difference_in_changes_between_members_as_percent_of_their_mean_size": 17.8}, "RPBE against r²SCAN": {"on_each_member's_sign": {"agree": 14, "disagree": 0}, "on_each_pair's_order": {"agree": 84, "disagree": 0, "too_close_to_tell": 7}, "mean_difference": 4.59, "mean_absolute_difference_as_percent_of_the_mean_size": 5.0, "mean_absolute_difference_in_changes_between_members_as_percent_of_their_mean_size": 6.0}, "r²SCAN with spin–orbit coupling against r²SCAN": {"on_each_member's_sign": {"agree": 14, "disagree": 0}, "on_each_pair's_order": {"agree": 85, "disagree": 0, "too_close_to_tell": 6}, "mean_difference": 6.13, "mean_absolute_difference_as_percent_of_the_mean_size": 6.6, "mean_absolute_difference_in_changes_between_members_as_percent_of_their_mean_size": 8.1}}}]}